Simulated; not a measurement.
{"formula": "Ra2CuScO4", "space_group": "P4/mmm", "property": "relaxed structure and formation energy", "method": {"name": "r²SCAN", "program": "dft", "known_error": "On oxides and halides in our tests, it missed measured formation enthalpies by 0.07 eV per atom and volumes by 1% on average."}, "notes": ["A learned potential took the relaxation's first steps, and DFT finished it. No distortion of lower symmetry was looked for, except any that an order of spins or orbitals brings, so the crystal may be unstable against one.", "The values with spin–orbit coupling rest on a further run, with no atom moved. All the others leave it out.", "The hull is built from a list of measured and predicted phases of these elements, in the same method. Most of those were relaxed by a learned potential and then loosely by DFT, which in a few left the potential's cell as it was.", "In our tests the cohesive energies of 22 transition metals missed by 0.4 eV per atom on average, and a compound carries its elements' errors in proportion.", "A label such as O1 counts that element's sites, in the structure's order.", "The formation energy is relative to bcc Ra, fcc Cu, hcp Sc (ferromagnetic in r²SCAN, unlike the real metal; the moments lower that metal by about 40 meV per Sc atom) and O₂ molecules.", "Our list of phases has no other structure of this formula, so none was compared.", "Nearly all the compounds of Ra from which the hull is built are copies of like elements' compounds, so a missing competing phase is likelier than usual.", "r²SCAN binds monovalent Cu in oxides too weakly against divalent Cu and the metal, by about 0.1 eV for each Cu atom in our test against measurement. So it makes Cu₂O unstable against CuO and Cu, though the real one is stable.", "Radium has no stable isotope, so this crystal is radioactive.", "r²SCAN puts Cu's and Ag's filled d levels too high, so such a compound's gap is typically 0.8 to 1.5 eV too narrow, and can close."], "structure": {"cell": {"a": 4.202, "c": 7.979}, "sites": [["Ra", "2g", 0, 0, 0.2608], ["Cu", "1c", 0.5, 0.5, 0], ["Sc", "1d", 0.5, 0.5, 0.5], ["O", "2e", 0, 0.5, 0.5], ["O", "2h", 0.5, 0.5, 0.2245]], "relaxed_in": "r²SCAN", "before_relaxation": {"source": "a calculated one, made by putting other elements into a structure from the Materials Project or the Crystallography Open Database, with its cell estimated from like compounds, by learned potentials and a fit to DFT's volumes", "space_group": "P4/mmm", "cell": {"a": 4.195, "c": 8.041}, "sites": [["Ra", "2g", 0, 0, 0.2556], ["Cu", "1c", 0.5, 0.5, 0], ["Sc", "1d", 0.5, 0.5, 0.5], ["O", "2e", 0, 0.5, 0.5], ["O", "2h", 0.5, 0.5, 0.2235]]}}, "values": {"formation_energy_eV_per_atom": -2.707, "energy_above_hull_meV_per_atom": 0, "cohesive_energy_eV_per_atom": 5.48, "band_gap_eV": 2.62, "gap_is_direct": false, "least_direct_gap_eV": 2.68, "density_g_per_cm3": 7.36, "volume_Å3_per_atom": 17.61, "magnetic_order": "none", "formation_energy_with_spin_orbit_eV_per_atom": -2.708, "band_gap_with_spin_orbit_eV": 2.53, "least_direct_gap_with_spin_orbit_eV": 2.64, "dimensions_of_bonding": 3, "is_polar": false, "nearest_neighbours_Å": {"Cu–O": 1.79, "Sc–O": 2.1, "Ra–O": 2.84}, "neighbours": {"Ra": "8 O (4 at 2.84 and 4 at 2.99 Å)", "Cu": "2 O at 1.79 Å (180° apart)", "Sc": "6 O (4 at 2.10 and 2 at 2.20 Å) [ScO₆ octahedron]", "O1": "2 Sc at 2.10 Å (180° apart) and 4 Ra at 2.84 Å", "O2": "1 Cu at 1.79 Å, 1 Sc at 2.20 Å (Cu–O–Sc 180°) and 4 Ra at 2.99 Å"}, "shortest_distances_of_other_pairs_Å": {"Ra–Sc": 3.53, "Ra–Cu": 3.63, "Ra–Ra": 3.82, "Cu–Sc": 3.99}, "lowest_mixture_of_other_formulas": [{"formula": "Ra4Cu2Sc2O9", "space_group": "Fmmm", "share_of_atoms": 0.531, "formation_energy_eV_per_atom": -2.61, "structure_is_by_analogy": true}, {"formula": "Ra3Sc2O6", "space_group": "I4/mmm", "share_of_atoms": 0.344, "formation_energy_eV_per_atom": -3.2, "structure_is_by_analogy": true}, {"formula": "RaO", "space_group": "Fm-3m", "share_of_atoms": 0.062, "formation_energy_eV_per_atom": -2.527, "structure_is_by_analogy": true}, {"formula": "Cu", "share_of_atoms": 0.062}], "energy_above_that_mixture_meV_per_atom": -62}, "notes_on_the_results": {"notes": ["Through its 8 O, Ra shares faces with 5 Ra and 4 Sc, and corners with 8 Ra. Through its 6 O, Sc shares faces with 8 Ra, and corners with 4 Sc (Sc–O–Sc 180°). That count leaves out Cu.", "The relaxed crystal is itself among the listed phases, one built by analogy with a form of Ba₂CuScO₄.", "No moments survive from a start with parallel spins.", "The band gap is indirect, from Z to X. The least direct gap lies at M."]}, "run_times": {"relaxation_and_ground_state": ["r²SCAN single point, 3 runs (8 atoms): from 4 s (75 k-points) to 15 s (64 k-points, spin-polarised) on 4 vCPUs (AMD EPYC), summing to 30 s.", "r²SCAN relaxation (8 atoms, 64 k-points, 8 steps): 29 s on 4 vCPUs (AMD EPYC).", "r²SCAN single point with band energies, 2 runs (8 atoms, 64 k-points): 7 s (bands at 24 k-points) and 11 s (bands at 65 k-points) on 4 vCPUs (AMD EPYC).", "r²SCAN+SOC single point with band energies (8 atoms, 75 k-points, bands at 9 k-points): 38 s on 4 vCPUs (AMD EPYC).", "Together these used 7.7 vCPU-minutes."]}}